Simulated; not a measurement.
{"material": "amorphous B₂Ti₂O₇ on 4H-SiC", "family": "amorphous insulators on GaN and silicon carbide", "design": {"channel": "4H-SiC", "host": "B", "guest": "Ti", "share": 0.5, "nitrogen": 0}, "what": "one cell of amorphous B₂Ti₂O₇", "formula": "Ti20B20O70", "method": "Quenched from the melt with the learned potential PET-MAD, which also gave the vibrations, and relaxed with its cell in r²SCAN (our DFT code). The gap with vibrations is from one snapshot, so its difference from the gap at rest is noisy. A gap is at Γ. It passes over one filled level for every 20 anions, and up to as many empty ones that are spread over fewer than ten atoms. The optical permittivity is from r²SCAN in VASP.", "check_against_measurements": {"summary": "Barriers for holes were compared with 18 photoemission values from three groups, mostly of simple oxides on GaN. A change of insulator within one group's values was 0.63 eV off, against 1.03 eV for predicting no change, but among the metal oxides alone it was hardly better than predicting no change. Barriers for electrons failed the same check (1.6 eV off, no better than no change), and oxynitrides, the interface's own dipole and the other properties are unchecked.", "properties": {"barrier for holes": {"bar": "missed, with an error in a change of 0.63 eV, where 0.5 was allowed and predicting no change gives 1.03", "least_change_taken_as_resolved": "0.65 eV"}}, "failed": {"barrier for electrons": "an error in a change of 1.63 eV, against a bar of 0.50 and 1.60 for predicting no change"}}, "known_limit": "Against 12 measured cases on GaN and SiC, ten of this method's conduction edges were within about 0.8 eV, as often high as low. MgO's was about 3 eV too low, and that of an oxide of Al and Ti 1.5 eV too high. So a change in the barrier for electrons between insulators was no better than predicting none.", "caveats": ["By our own rule, a cell is partly crystallised if its cations' strongest Bragg peak is over half a perfect crystal's. Glassy ones have 0.15 to 0.4 of it, and some lie between.", "The hybrid's gaps of these glasses can miss those of real films by about 2 eV either way. Silica's is 9.9 eV against a measured 8.9 (Afanas'ev and Stesmans, 2000), and MgO's barriers on GaN are 2.3 eV for holes and 0.1 for electrons, against a measured 1.2 and 2.8 (Supardan and colleagues, 2019)."], "quench_ps": 14.4, "partly_crystallised": false, "density_g_cm3": 2.545, "optical_permittivity_zz": 3.339, "gap_ev": {"r2scan": 3.587, "hse06": 4.832, "dielectric_dependent_pbe0": 6.105, "dielectric_dependent_pbe0_with_vibrations": 5.829}, "cations": {"B": {"anions_around": 3.05, "median_bond_angstrom": 1.367}, "Ti": {"anions_around": 4.8, "median_bond_angstrom": 1.854}}, "largest_force_left_ev_angstrom": 0.048, "structure_from_learned_potential": {"lattice_angstrom": [[11.388, 0.0, 0.0], [0.0, 11.388, 0.0], [0.0, 0.0, 11.388]], "sites_fractional": [["O", 0.5141, 0.8856, 0.1936], ["O", 0.0405, 0.2497, 0.4398], ["O", 0.8827, 0.5384, 0.6945], ["O", 0.3996, 0.9534, 0.8496], ["O", 0.5318, 0.2418, 0.6586], ["B", 0.6186, 0.1372, 0.9734], ["O", 0.1376, 0.912, 0.0334], ["O", 0.3327, 0.813, 0.0409], ["O", 0.2122, 0.475, 0.2825], ["Ti", 0.5762, 0.6214, 0.3797], ["O", 0.1768, 0.7355, 0.8652], ["B", 0.1313, 0.1784, 0.4775], ["O", 0.9222, 0.0388, 0.6147], ["O", 0.6536, 0.5927, 0.5206], ["B", 0.991, 0.6935, 0.1564], ["O", 0.1432, 0.8998, 0.2969], ["B", 0.6913, 0.3372, 0.0061], ["Ti", 0.8129, 0.5, 0.1924], ["B", 0.8955, 0.6259, 0.7776], ["Ti", 0.0525, 0.0504, 0.7684], ["B", 0.1541, 0.0175, 0.3224], ["O", 0.9646, 0.9558, 0.8674], ["O", 0.9933, 0.2013, 0.7839], ["B", 0.0362, 0.3093, 0.8135], ["O", 0.5844, 0.0582, 0.0544], ["O", 0.8391, 0.3812, 0.564], ["O", 0.8895, 0.9731, 0.1205], ["O", 0.5892, 0.6931, 0.7622], ["O", 0.9903, 0.7348, 0.0411], ["O", 0.4397, 0.5603, 0.4324], ["O", 0.4634, 0.1487, 0.2476], ["B", 0.2445, 0.3755, 0.8051], ["O", 0.315, 0.8995, 0.5009], ["O", 0.2458, 0.3247, 0.1339], ["O", 0.6948, 0.4339, 0.6945], ["O", 0.902, 0.4519, 0.0671], ["Ti", 0.1885, 0.7345, 0.0226], ["Ti", 0.982, 0.9018, 0.0125], ["Ti", 0.5727, 0.0321, 0.2098], ["O", 0.2556, 0.4506, 0.8974], ["Ti", 0.1665, 0.8508, 0.5567], ["O", 0.4224, 0.4836, 0.0269], ["O", 0.7934, 0.3218, 0.9453], ["O", 0.194, 0.0863, 0.2347], ["O", 0.6667, 0.1037, 0.869], ["Ti", 0.5296, 0.4916, 0.1495], ["O", 0.6055, 0.2548, 0.0004], ["B", 0.3899, 0.4929, 0.5287], ["Ti", 0.4387, 0.992, 0.5276], ["O", 0.1353, 0.9596, 0.6629], ["O", 0.691, 0.8946, 0.8969], ["O", 0.7589, 0.8959, 0.4701], ["O", 0.3367, 0.3235, 0.7516], ["Ti", 0.3615, 0.2332, 0.6225], ["B", 0.8088, 0.4556, 0.6535], ["O", 0.8084, 0.655, 0.8546], ["Ti", 0.3093, 0.1795, 0.1799], ["Ti", 0.4646, 0.2776, 0.3817], ["B", 0.7039, 0.995, 0.8328], ["O", 0.9036, 0.6384, 0.2105], ["O", 0.7296, 0.039, 0.24], ["O", 0.4486, 0.5232, 0.6386], ["Ti", 0.1798, 0.5556, 0.4169], ["Ti", 0.592, 0.5679, 0.6618], ["O", 0.3374, 0.099, 0.0422], ["Ti", 0.6727, 0.7374, 0.8855], ["O", 0.294, 0.2842, 0.3231], ["O", 0.5885, 0.7015, 0.0175], ["O", 0.763, 0.9859, 0.7301], ["Ti", 0.281, 0.985, 0.9547], ["B", 0.845, 0.0098, 0.2276], ["O", 0.9857, 0.3821, 0.8945], ["O", 0.6112, 0.7752, 0.3862], ["B", 0.4259, 0.9845, 0.7381], ["O", 0.011, 0.8419, 0.4933], ["O", 0.8648, 0.3992, 0.302], ["O", 0.2446, 0.5903, 0.0447], ["B", 0.809, 0.065, 0.6535], ["B", 0.2499, 0.3679, 0.2468], ["Ti", 0.9074, 0.9524, 0.4721], ["B", 0.6466, 0.8813, 0.4276], ["B", 0.3101, 0.5017, 0.9897], ["B", 0.1414, 0.7823, 0.3054], ["O", 0.6161, 0.2921, 0.4369], ["O", 0.6766, 0.4334, 0.0786], ["O", 0.179, 0.0657, 0.864], ["O", 0.2648, 0.5168, 0.5372], ["B", 0.894, 0.3846, 0.9695], ["O", 0.0317, 0.5065, 0.4524], ["O", 0.9171, 0.0135, 0.3227], ["Ti", 0.9463, 0.3778, 0.4382], ["O", 0.5677, 0.9729, 0.4211], ["O", 0.4028, 0.3648, 0.5093], ["O", 0.1828, 0.7227, 0.3994], ["O", 0.4878, 0.3846, 0.2472], ["B", 0.1133, 0.7124, 0.7646], ["O", 0.4674, 0.6396, 0.2143], ["O", 0.9983, 0.6844, 0.7806], ["O", 0.5047, 0.9294, 0.6661], ["O", 0.1022, 0.7179, 0.2065], ["Ti", 0.4725, 0.7599, 0.112], ["O", 0.1297, 0.0606, 0.4326], ["O", 0.1356, 0.3492, 0.7614], ["Ti", 0.6591, 0.2838, 0.591], ["O", 0.4188, 0.1458, 0.4727], ["O", 0.3664, 0.0728, 0.6778], ["O", 0.1647, 0.7261, 0.658], ["O", 0.6669, 0.5497, 0.2604], ["O", 0.754, 0.1578, 0.6081], ["O", 0.2077, 0.2111, 0.5599]]}, "structure_after_r2scan": {"lattice_angstrom": [[11.227, -0.121, 0.029], [-0.121, 11.479, -0.152], [0.029, -0.152, 11.613]], "sites_fractional": [["O", 0.5175, 0.8907, 0.1891], ["O", 0.0357, 0.2524, 0.4344], ["O", 0.8824, 0.5462, 0.6933], ["O", 0.3897, 0.9623, 0.8445], ["O", 0.5307, 0.2438, 0.6495], ["B", 0.6145, 0.1469, 0.9652], ["O", 0.1345, 0.9005, 0.0359], ["O", 0.3351, 0.8147, 0.0401], ["O", 0.2157, 0.4679, 0.2781], ["Ti", 0.5767, 0.6281, 0.3776], ["O", 0.1842, 0.7293, 0.8668], ["B", 0.1249, 0.1826, 0.4744], ["O", 0.9267, 0.0467, 0.6055], ["O", 0.6497, 0.6045, 0.5184], ["B", 0.9981, 0.6879, 0.1608], ["O", 0.1558, 0.8975, 0.3098], ["B", 0.6899, 0.3423, 0.0071], ["Ti", 0.8157, 0.4994, 0.1947], ["B", 0.8918, 0.6361, 0.7744], ["Ti", 0.0463, 0.036, 0.7808], ["B", 0.1534, 0.0159, 0.3269], ["O", 0.9601, 0.9327, 0.8701], ["O", 0.9774, 0.1812, 0.8064], ["B", 0.0386, 0.2811, 0.8368], ["O", 0.5958, 0.067, 0.0474], ["O", 0.8395, 0.3918, 0.5582], ["O", 0.8839, 0.9498, 0.1192], ["O", 0.5729, 0.7038, 0.7554], ["O", 0.9978, 0.7168, 0.0446], ["O", 0.4357, 0.5639, 0.4255], ["O", 0.4669, 0.1461, 0.2481], ["B", 0.2518, 0.3587, 0.8177], ["O", 0.3147, 0.9002, 0.5131], ["O", 0.2471, 0.3117, 0.136], ["O", 0.6903, 0.4431, 0.6836], ["O", 0.9078, 0.4526, 0.0705], ["Ti", 0.1914, 0.7279, 0.0214], ["Ti", 0.9782, 0.8808, 0.0117], ["Ti", 0.578, 0.0368, 0.1965], ["O", 0.2572, 0.4356, 0.9087], ["Ti", 0.1665, 0.8454, 0.5651], ["O", 0.4254, 0.4782, 0.0339], ["O", 0.7935, 0.3252, 0.9479], ["O", 0.1898, 0.0813, 0.2376], ["O", 0.6512, 0.1158, 0.8572], ["Ti", 0.5296, 0.4884, 0.1565], ["O", 0.5991, 0.2628, 0.9969], ["B", 0.3878, 0.4951, 0.5201], ["Ti", 0.4384, 0.0007, 0.5323], ["O", 0.1313, 0.9541, 0.67], ["O", 0.6769, 0.9096, 0.8777], ["O", 0.7619, 0.9014, 0.4732], ["O", 0.3426, 0.3426, 0.7425], ["Ti", 0.3563, 0.2414, 0.6191], ["B", 0.8073, 0.4648, 0.6475], ["O", 0.7984, 0.6727, 0.8407], ["Ti", 0.3092, 0.1711, 0.1833], ["Ti", 0.4653, 0.2752, 0.3812], ["B", 0.6954, 0.0104, 0.8199], ["O", 0.9078, 0.6375, 0.2168], ["O", 0.7333, 0.0346, 0.2399], ["O", 0.4451, 0.5317, 0.6281], ["Ti", 0.183, 0.5534, 0.409], ["Ti", 0.5887, 0.577, 0.657], ["O", 0.3416, 0.0888, 0.0484], ["Ti", 0.6615, 0.7536, 0.8721], ["O", 0.2936, 0.2801, 0.3226], ["O", 0.5874, 0.7163, 0.0078], ["O", 0.7699, 0.0056, 0.7282], ["Ti", 0.2793, 0.9776, 0.959], ["B", 0.8464, 0.9939, 0.2256], ["O", 0.9951, 0.3702, 0.9045], ["O", 0.6164, 0.7809, 0.3784], ["B", 0.4187, 0.0046, 0.7397], ["O", 0.0135, 0.8405, 0.4964], ["O", 0.8607, 0.3958, 0.2982], ["O", 0.2499, 0.5875, 0.0445], ["B", 0.8153, 0.0778, 0.6473], ["B", 0.251, 0.3597, 0.246], ["Ti", 0.915, 0.9533, 0.4696], ["B", 0.6487, 0.8846, 0.4302], ["B", 0.313, 0.4949, 0.995], ["B", 0.1491, 0.781, 0.3104], ["O", 0.62, 0.2879, 0.4331], ["O", 0.6784, 0.4362, 0.0831], ["O", 0.1691, 0.055, 0.8784], ["O", 0.2599, 0.5116, 0.5294], ["B", 0.8991, 0.3833, 0.9747], ["O", 0.0297, 0.5089, 0.4408], ["O", 0.9224, 0.9955, 0.3159], ["Ti", 0.9429, 0.3795, 0.4316], ["O", 0.5665, 0.9706, 0.435], ["O", 0.4069, 0.3689, 0.5038], ["O", 0.1881, 0.7192, 0.3999], ["O", 0.4878, 0.383, 0.2522], ["B", 0.117, 0.7103, 0.7682], ["O", 0.4743, 0.6416, 0.2096], ["O", 0.999, 0.6888, 0.7888], ["O", 0.5069, 0.9587, 0.6716], ["O", 0.1091, 0.7207, 0.2092], ["Ti", 0.4746, 0.7611, 0.1102], ["O", 0.1227, 0.0641, 0.4326], ["O", 0.1515, 0.2924, 0.7956], ["Ti", 0.6606, 0.2872, 0.5847], ["O", 0.4134, 0.1476, 0.4722], ["O", 0.3553, 0.0891, 0.6845], ["O", 0.1657, 0.7214, 0.6621], ["O", 0.6691, 0.5508, 0.2648], ["O", 0.7606, 0.1677, 0.6014], ["O", 0.2023, 0.2193, 0.5554]]}, "run_times": ["r²SCAN and HSE06 on the channel's crystal in our DFT code (8 atoms): 8 s on 16 vCPUs (Intel Xeon).", "melt, quench and vibrations of the glass with PET-MAD, 6 runs (110 atoms): 1,914 to 2,860 s each on 4 vCPUs (AMD EPYC).", "r²SCAN relaxation of the glass in our DFT code, 6 runs (110 atoms): 242 to 987 s each on 16 vCPUs (AMD EPYC, Intel Xeon).", "levels of the glass in our DFT code, once with HSE06 and twice with dielectric-dependent PBE0, 6 runs (110 atoms): 272 to 730 s each on 16 vCPUs (AMD EPYC, Intel Xeon).", "melt and quench of the insulator on the channel with PET-MAD, 10 runs (290 atoms): 755 to 3,116 s each on 16 vCPUs (AMD EPYC, Intel Xeon).", "r²SCAN relaxation of the stack in our DFT code, 10 runs (386 atoms): 198 to 792 s each on 16 vCPUs (Intel Xeon)."]}